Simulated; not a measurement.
{"formula": "Mg2InSbO6", "space_group": "R3", "property": "quasiparticle band gap", "method": {"name": "G₀W₀ from r²SCAN, without phonons or spin–orbit coupling, but for the values that name the coupling", "program": "dft", "known_error": "In our tests on 25 oxides such as SnO₂, CaO and LaAlO₃, G₀W₀ from r²SCAN missed 12 measured band gaps by 0.4 eV on average, either way, and lay 0.3 above 13 edges of absorption."}, "notes": ["For the gap with spin–orbit coupling, each band edge is moved as the coupling moves it in r²SCAN.", "Excitons absorb light below this gap: by some tens of meV in a covalent semiconductor, by up to several tenths of an eV in an oxide, and by 1 to 4 eV where molecular ions or separate groups, such as NO₂⁻ or VO₄³⁻, hold them.", "The DFT code gives the quasiparticle levels, and our own scripts extrapolate them in plane waves and k-points and interpolate them onto a denser mesh of k-points.", "Coordinates of k are in the reciprocal axes of the conventional cell."], "values": {"band_gap_eV": 4.79, "gap_type": "indirect", "valence_top_at": "near k = (0, 0, 0.54)", "conduction_bottom_at": "Γ", "least_direct_gap_eV": 4.9, "least_direct_gap_at": "Γ", "numerical_error_eV": 0.07, "quasiparticle_weight_at_valence_top": 0.78, "quasiparticle_weight_at_conduction_bottom": 0.83, "gap_between_the_same_states_in_r²SCAN_eV": 3.08, "gap_between_the_same_states_with_bare_exchange_eV": 12.1, "band_gap_with_spin_orbit_eV": 4.79, "least_direct_gap_with_spin_orbit_eV": 4.9}, "structure": {"cell": {"a": 5.248, "c": 14.098}, "sites": [["Mg", "3a", 0, 0, 0], ["Mg", "3a", 0, 0, 0.4945], ["In", "3a", 0, 0, 0.2109], ["Sb", "3a", 0, 0, 0.7011], ["O", "9b", 0.0105, 0.7154, 0.6064], ["O", "9b", 0.0281, 0.345, 0.7673]], "relaxed_in": "r²SCAN", "starting_structure": "a calculated one, made by putting other elements into a structure from the Materials Project or the Crystallography Open Database and relaxing it with the learned potential PET-OMat"}, "ground_state": {"method": "r²SCAN", "program": "dft", "energy_above_hull_meV_per_atom": 0, "band_gap_eV": 3.08, "band_gap_with_spin_orbit_eV": 3.08, "magnetic_order": "none"}, "notes_on_the_results": {"notes": ["At their nearest, the two edges' k-points lie 0.24 Å⁻¹ apart.", "On 64 k-points, with the screening and the empty bands cut off at 100 eV, G₀W₀'s gap is an unconverged 4.50 eV. Extrapolating the mesh, from 27 and 64 points, changes that by −0.01 eV. Extrapolating the basis, by runs with harder PAW files and cutoffs of up to 260 eV on a coarser mesh, and by a remainder that is fitted to higher cutoffs in small cells, changes it by +0.29 eV. An edge lies between the mesh's points, where the correction is interpolated. The numerical error is about ±0.07 eV, mostly from the basis.", "Spin–orbit coupling changes r²SCAN's gap by under 0.02 eV."]}, "run_times": {"this_property": ["G₀W₀@r²SCAN quasiparticle energies with their ground state, 6 runs (10 atoms): from 5 s (4 k-points, 297 bands, 100 eV screening cutoff) to 37 s (4×4×4 k-mesh, 297 bands, 100 eV screening cutoff) on 4 vCPUs (Intel Xeon), summing to 86 s.", "r²SCAN single point with band energies, 2 runs (10 atoms, 98 k-points): 8 s (bands at 13 k-points) and 10 s (bands at 2 k-points) on 4 vCPUs (Intel Xeon).", "r²SCAN+SOC single point with band energies (10 atoms, 98 k-points, with a search for the band edges over many further k-points): 31 s on 4 vCPUs (Intel Xeon Platinum 8488C).", "Together these used 9.0 vCPU-minutes."]}}